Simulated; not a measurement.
{"formula": "Sc4RuCu2Al", "space_group": "R-3m", "property": "electric field gradients and quadrupole couplings", "method": {"name": "r²SCAN", "program": "dft", "known_error": "In our tests on 74 crystals, 83 quadrupole couplings of various elements lay typically 10% from the measured ones, and within 25% four times in five, though small ones can be far off."}, "notes": ["The gradients are for atoms at rest. Vzz is the tensor's principal value of largest size. A coupling is the size of eQVzz/h, for the isotope's tabulated quadrupole moment Q (Stone, IAEA, INDC(NDS)-0833, 2021). A site's number counts its element's sites in the structure's order."], "caution": "Some of these results are doubtful; see the notes after them.", "values": {"sites": {"Sc1": {"Vzz_1e21_V_per_m2": -0.96, "asymmetry": 0.0, "isotope": "45Sc", "quadrupole_coupling_size_MHz": 5.11, "highest_NQR_line_MHz": 1.1}, "Sc2": {"Vzz_1e21_V_per_m2": 0.4, "asymmetry": 0.0, "isotope": "45Sc", "quadrupole_coupling_size_MHz": 2.12, "highest_NQR_line_MHz": 0.455}, "Ru": {"Vzz_1e21_V_per_m2": 2.34, "asymmetry": 0.0, "isotope": "101Ru", "quadrupole_coupling_size_MHz": 26.1, "highest_NQR_line_MHz": 7.82}, "Cu": {"Vzz_1e21_V_per_m2": -0.6, "asymmetry": 0.0, "Vzz_axis": "along c (towards a neighbouring Sc)", "isotope": "63Cu", "quadrupole_coupling_size_MHz": 3.2, "highest_NQR_line_MHz": 1.6}, "Al": {"Vzz_1e21_V_per_m2": -0.73, "asymmetry": 0.0, "isotope": "27Al", "quadrupole_coupling_size_MHz": 2.58, "highest_NQR_line_MHz": 0.774}}}, "structure": {"cell": {"a": 4.618, "c": 22.687}, "sites": [["Sc", "6c", 0, 0, 0.1181], ["Sc", "6c", 0, 0, 0.3697], ["Ru", "3a", 0, 0, 0], ["Cu", "6c", 0, 0, 0.2438], ["Al", "3b", 0, 0, 0.5]], "relaxed_in": "r²SCAN", "starting_structure": "a calculated one from the Alexandria database"}, "ground_state": {"method": "r²SCAN", "program": "dft", "energy_above_hull_meV_per_atom": 17, "magnetic_order": "none"}, "notes_on_the_results": {"notes": ["By Löwdin's projections, Cu's d orbitals hold 9.69 electrons, and dxy + dx²−y² − (dxz + dyz)/2 − dz² is 0.00, with z along the axis of Vzz. These counts move charge from anions to cations, so they compare only between sites with like neighbours, and to about 0.03 electron. A positive imbalance makes Vzz more positive, but uneven p orbitals, which aren't counted, often outweigh it.", "At Sc1, Sc2, Ru and Al, a coarser mesh of k-points may change the gradient by up to a quarter, or by 0.04 × 10²¹ V/m² where it is small."]}, "run_times": {"this_property": ["r²SCAN single point with electric field gradients (8 atoms, 2,916 k-points): 15 s on 16 vCPUs (AMD EPYC).", "r²SCAN single point with electric field gradients (8 atoms, 1,372 k-points): 25 s on 4 vCPUs (AMD EPYC).", "r²SCAN single point (8 atoms, 784 k-points): 25 s on 4 vCPUs (AMD EPYC).", "Together these used 7.3 vCPU-minutes."]}}